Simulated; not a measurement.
{"material": "amorphous Ti₀.₆Nd₀.₄O₁.₈ on InGaP₂", "family": "amorphous insulators on silicon, germanium and other cubic channels", "design": {"channel": "InGaP2", "host": "Ti", "guest": "Nd", "share": 0.4, "nitrogen": 0}, "what": "one periodic stack of amorphous Ti₀.₆Nd₀.₄O₁.₈ and InGaP₂(001), with two interfaces", "formula": "Ga24In24Nd18Ti27O93P40", "method": "A stack is periodic, with two abrupt interfaces on InGaP₂(001), and has no native oxide, interlayer, hydrogen or fixed charge. Both of the channel's faces end in Ga and In. The insulator has just enough extra anions to take the electrons of the faces' cut bonds. The channel is an unstrained, ordered cell of eight atoms, and not a random alloy. The insulator was melted and quenched between the faces by the learned potential PET-MAD, with every mass set to 25 u, under restraints that keep the channel whole, its back bonds free of anions, the anions apart and the film unpolarised. Then r²SCAN relaxed it for up to about eight steps at one k-point, with the channel's inner planes held, and lined up the two sides by the potentials at their atoms. The insulator's edges are medians over 6 cells of the glass alone, which PET-MAD quenched and r²SCAN relaxed. They are from PBE0 with 1/ε∞ of exact exchange, in one snapshot of PET-MAD's zero-point and 300 K vibrations. The channel's edges are HSE06's at r²SCAN's lattice, with the valence edge raised as spin–orbit coupling raises r²SCAN's. The code is our DFT code, but for the channel's lattice and spin–orbit shift and the glass's ε∞, which are VASP's.", "check_against_measurements": {"summary": "This method failed its check, against internal photoemission from one group on 12 channels and photoemission from seven groups on silicon. Between channels, a change in the insulator's conduction edge over the channel's valence edge was 0.68 eV off (root mean square), where 0.5 was allowed and predicting no change gives 0.70. A change of insulator was 0.69 eV off for electrons, against 0.64, and 0.87 for holes, against 0.92. Without silica, both were about twice as far off as predicting no change. Against internal photoemission, the conduction edges of insulators other than silica lay 0.5 eV too low on silicon, on average, and 0.5 eV too high on germanium. Barriers for holes were 0.7 eV too high on average, and Al₂O₃'s and HfO₂'s on silicon 0.9 to 2.3 eV too high. Nine of the alloy channels weren't compared, SiGe among them. The channel's gap, which the barrier for electrons subtracts, is unchecked, as are the density, the permittivity and the bonds.", "properties": {}}, "known_limit": "Where our DFT code holds a lanthanide's 4f shell in the core, it uses pslibrary's PAW files with an added f projector. That projector was set by agreement with VASP, so a repeat in VASP isn't wholly independent.", "caveats": ["The potential feels no long-range field, and it sets where the ions near the interface end up, and so the interface's dipole. Melting eight pairs again in r²SCAN moved their mean barriers by up to 0.7 eV, and the standard errors leave that out.", "A stack has a gap if r²SCAN gives it over 0.3 eV at its one k-point. The others are averaged in, and the mean is unsound if they are the majority.", "The learned potential treated Nd as La. DFT has Nd with its 4f shell in the core, so the edges leave out any 4f levels.", "By our own rule, a cell is partly crystallised if its cations' strongest Bragg peak is over half a perfect crystal's. Glassy ones have 0.15 to 0.4 of it, and some lie between.", "The hybrid's gaps of these glasses can miss those of real films by about 2 eV either way. Silica's is 9.9 eV against a measured 8.9 (Afanas'ev and Stesmans, 2000)."], "this_stack": {"electron_barrier_ev": 1.159, "hole_barrier_ev": 2.138, "r2scan_gap_at_one_k_point_ev": 2.062}, "mean_of_all_stacks": {"electron_barrier_ev": 1.099, "hole_barrier_ev": 2.197, "percent_with_a_gap": 100.0}, "partly_crystallised": false, "strongest_bragg_peak_of_the_cations": 0.201, "mean_atom_of_the_channel_faces": {"bonds_to_insulator_anions": 2.125, "bonds_to_insulator_cations": 0.0, "bonds_along_the_face": 0.0, "share_with_under_four_bonds": 0.0}, "largest_force_left_ev_angstrom": 0.71, "quench_ps": 14.1, "structure_from_learned_potential": {"lattice_angstrom": [[11.355, 0.0, 0.0], [0.0, 11.355, 0.0], [0.0, 0.0, 32.249]], "sites_fractional": [["Ga", 0.9875, 0.9973, 0.4373], ["In", 0.2287, 0.2342, 0.4441], ["Ga", 0.9773, 0.4836, 0.4387], ["In", 0.2834, 0.7917, 0.438], ["Ga", 0.4948, 0.0094, 0.4434], ["In", 0.7453, 0.2396, 0.4476], ["Ga", 0.551, 0.5397, 0.4379], ["In", 0.7672, 0.7638, 0.44], ["P", 0.1147, 0.3752, 0.3977], ["P", 0.3802, 0.1289, 0.3972], ["P", 0.1169, 0.8783, 0.3952], ["P", 0.3969, 0.6349, 0.3994], ["P", 0.6171, 0.3716, 0.3989], ["P", 0.8768, 0.1275, 0.3954], ["P", 0.6125, 0.8776, 0.3992], ["P", 0.8916, 0.63, 0.3953], ["Ga", 0.9982, 0.2495, 0.3526], ["In", 0.2517, 0.0036, 0.3514], ["Ga", 0.0051, 0.752, 0.3514], ["In", 0.2545, 0.504, 0.3546], ["Ga", 0.4987, 0.2528, 0.3535], ["In", 0.7464, 0.9985, 0.3525], ["Ga", 0.5053, 0.7546, 0.3521], ["In", 0.7514, 0.4996, 0.3533], ["P", 0.1144, 0.125, 0.3081], ["P", 0.3856, 0.375, 0.3081], ["P", 0.1144, 0.625, 0.3081], ["P", 0.3856, 0.875, 0.3081], ["P", 0.6144, 0.125, 0.3081], ["P", 0.8856, 0.375, 0.3081], ["P", 0.6144, 0.625, 0.3081], ["P", 0.8856, 0.875, 0.3081], ["Ga", 0.0, 0.0, 0.2641], ["In", 0.25, 0.25, 0.2641], ["Ga", 0.0, 0.5, 0.2641], ["In", 0.25, 0.75, 0.2641], ["Ga", 0.5, 0.0, 0.2641], ["In", 0.75, 0.25, 0.2641], ["Ga", 0.5, 0.5, 0.2641], ["In", 0.75, 0.75, 0.2641], ["P", 0.1144, 0.375, 0.2201], ["P", 0.3856, 0.125, 0.2201], ["P", 0.1144, 0.875, 0.2201], ["P", 0.3856, 0.625, 0.2201], ["P", 0.6144, 0.375, 0.2201], ["P", 0.8856, 0.125, 0.2201], ["P", 0.6144, 0.875, 0.2201], ["P", 0.8856, 0.625, 0.2201], ["Ga", 0.0, 0.25, 0.176], ["In", 0.25, 0.0, 0.176], ["Ga", 0.0, 0.75, 0.176], ["In", 0.25, 0.5, 0.176], ["Ga", 0.5, 0.25, 0.176], ["In", 0.75, 0.0, 0.176], ["Ga", 0.5, 0.75, 0.176], ["In", 0.75, 0.5, 0.176], ["P", 0.1144, 0.125, 0.132], ["P", 0.3856, 0.375, 0.132], ["P", 0.1144, 0.625, 0.132], ["P", 0.3856, 0.875, 0.132], ["P", 0.6144, 0.125, 0.132], ["P", 0.8856, 0.375, 0.132], ["P", 0.6144, 0.625, 0.132], ["P", 0.8856, 0.875, 0.132], ["Ga", 0.0022, 0.0022, 0.0887], ["In", 0.2491, 0.2473, 0.0853], ["Ga", 0.9943, 0.5012, 0.0875], ["In", 0.2549, 0.7445, 0.089], ["Ga", 0.5019, 0.0027, 0.0881], ["In", 0.7502, 0.247, 0.086], ["Ga", 0.5016, 0.4976, 0.0883], ["In", 0.7534, 0.7438, 0.0878], ["P", 0.1011, 0.3728, 0.0435], ["P", 0.3874, 0.1178, 0.0406], ["P", 0.1201, 0.8732, 0.0473], ["P", 0.386, 0.6172, 0.0439], ["P", 0.6137, 0.3785, 0.0421], ["P", 0.8872, 0.1178, 0.0419], ["P", 0.6211, 0.8785, 0.0457], ["P", 0.8759, 0.6133, 0.04], ["Ga", 0.9744, 0.2642, 0.9975], ["In", 0.269, 0.9648, 0.9998], ["Ga", 0.0086, 0.7416, 0.0066], ["In", 0.2443, 0.491, 0.0019], ["Ga", 0.4806, 0.2722, 0.0006], ["In", 0.788, 0.9507, 0.0013], ["Ga", 0.5026, 0.7534, 0.0064], ["In", 0.7407, 0.4874, 0.9887], ["O", 0.3932, 0.3587, 0.8991], ["O", 0.0462, 0.1989, 0.9503], ["O", 0.2447, 0.545, 0.5178], ["O", 0.2013, 0.6745, 0.8895], ["O", 0.072, 0.1497, 0.5533], ["O", 0.193, 0.7945, 0.4928], ["O", 0.2219, 0.2366, 0.6605], ["Nd", 0.4198, 0.6061, 0.5495], ["O", 0.3143, 0.5879, 0.6145], ["Ti", 0.1894, 0.014, 0.7667], ["O", 0.9658, 0.2734, 0.8151], ["Ti", 0.3032, 0.1042, 0.6785], ["Nd", 0.7895, 0.4891, 0.5194], ["O", 0.8077, 0.0367, 0.6686], ["O", 0.3426, 0.3925, 0.73], ["O", 0.3688, 0.2464, 0.4879], ["Nd", 0.921, 0.8197, 0.78], ["O", 0.0034, 0.5539, 0.4919], ["O", 0.6229, 0.2724, 0.8685], ["Ti", 0.389, 0.2549, 0.7594], ["O", 0.339, 0.7985, 0.5649], ["Ti", 0.1149, 0.4768, 0.5311], ["Ti", 0.0084, 0.2164, 0.5068], ["O", 0.5092, 0.5871, 0.6733], ["O", 0.6488, 0.4797, 0.9325], ["O", 0.4951, 0.1384, 0.7887], ["Ti", 0.122, 0.7944, 0.7063], ["O", 0.5492, 0.2911, 0.6431], ["Nd", 0.9499, 0.3301, 0.8979], ["Ti", 0.8396, 0.5864, 0.8603], ["O", 0.6746, 0.6141, 0.4651], ["O", 0.6334, 0.0246, 0.7333], ["O", 0.1765, 0.4163, 0.8109], ["O", 0.1669, 0.4726, 0.6688], ["O", 0.5707, 0.8571, 0.6743], ["O", 0.4793, 0.4861, 0.4873], ["Nd", 0.5851, 0.676, 0.807], ["Ti", 0.4582, 0.0001, 0.8258], ["Nd", 0.1909, 0.53, 0.7463], ["Ti", 0.7691, 0.793, 0.5854], ["Nd", 0.6398, 0.0748, 0.9021], ["O", 0.9301, 0.8509, 0.9742], ["O", 0.8157, 0.434, 0.8498], ["O", 0.794, 0.7015, 0.5398], ["O", 0.7047, 0.2617, 0.7851], ["Nd", 0.6123, 0.0511, 0.6449], ["O", 0.7061, 0.6762, 0.8708], ["Ti", 0.3273, 0.7941, 0.7755], ["Ti", 0.0753, 0.3112, 0.6826], ["O", 0.9575, 0.9405, 0.8493], ["Nd", 0.3265, 0.51, 0.8589], ["O", 0.3378, 0.3386, 0.9839], ["O", 0.9059, 0.8842, 0.5752], ["O", 0.2821, 0.7437, 0.7221], ["O", 0.3887, 0.9126, 0.4732], ["O", 0.898, 0.8845, 0.4686], ["Ti", 0.612, 0.8649, 0.7275], ["Ti", 0.5541, 0.367, 0.9073], ["Nd", 0.2735, 0.2216, 0.5572], ["O", 0.3339, 0.6471, 0.7974], ["O", 0.1593, 0.4456, 0.9212], ["O", 0.6658, 0.4961, 0.7853], ["O", 0.7604, 0.3576, 0.5887], ["Ti", 0.0111, 0.0099, 0.5825], ["O", 0.6123, 0.0926, 0.47], ["Ti", 0.6072, 0.6188, 0.6305], ["O", 0.8625, 0.1589, 0.4958], ["Ti", 0.5965, 0.6905, 0.9181], ["O", 0.9892, 0.9056, 0.7158], ["O", 0.5792, 0.4982, 0.5934], ["O", 0.1527, 0.7479, 0.6547], ["Ti", 0.2816, 0.9025, 0.5292], ["O", 0.117, 0.6441, 0.9767], ["Nd", 0.3553, 0.8411, 0.9051], ["O", 0.0841, 0.1162, 0.4654], ["O", 0.0745, 0.0847, 0.7983], ["Ti", 0.4957, 0.3342, 0.5026], ["Ti", 0.1279, 0.2615, 0.8133], ["Nd", 0.0112, 0.761, 0.5227], ["O", 0.1559, 0.8545, 0.7755], ["O", 0.3341, 0.0443, 0.5444], ["O", 0.2115, 0.9995, 0.7095], ["O", 0.756, 0.6909, 0.6287], ["O", 0.5259, 0.7208, 0.6008], ["O", 0.6247, 0.0065, 0.8297], ["Ti", 0.1604, 0.545, 0.6165], ["Ti", 0.5993, 0.3778, 0.8181], ["O", 0.0088, 0.1738, 0.7033], ["Ti", 0.9006, 0.2841, 0.592], ["O", 0.3331, 0.9755, 0.7857], ["O", 0.1234, 0.924, 0.5542], ["O", 0.5723, 0.847, 0.9146], ["O", 0.9722, 0.3314, 0.6403], ["Nd", 0.2625, 0.2185, 0.927], ["O", 0.1802, 0.4114, 0.5845], ["O", 0.0612, 0.5978, 0.5736], ["O", 0.4512, 0.3596, 0.7994], ["O", 0.4326, 0.8372, 0.8336], ["O", 0.4186, 0.1748, 0.7091], ["O", 0.9511, 0.5719, 0.902], ["O", 0.487, 0.8059, 0.7561], ["O", 0.0396, 0.3901, 0.7316], ["O", 0.7214, 0.7811, 0.7585], ["O", 0.4195, 0.0467, 0.8766], ["Nd", 0.7149, 0.0584, 0.5327], ["O", 0.7866, 0.0256, 0.9442], ["O", 0.6178, 0.6764, 0.9754], ["O", 0.2126, 0.0008, 0.9391], ["O", 0.8981, 0.6269, 0.8108], ["O", 0.1407, 0.3243, 0.5005], ["O", 0.3881, 0.8379, 0.9781], ["O", 0.2475, 0.1956, 0.7744], ["O", 0.874, 0.1426, 0.878], ["Nd", 0.3914, 0.4202, 0.6629], ["O", 0.0539, 0.0171, 0.6352], ["Ti", 0.9566, 0.0344, 0.6819], ["Nd", 0.9852, 0.0002, 0.9227], ["Nd", 0.8607, 0.4105, 0.776], ["Ti", 0.1039, 0.5933, 0.9218], ["O", 0.3832, 0.0177, 0.6424], ["O", 0.1445, 0.2306, 0.8675], ["Nd", 0.3687, 0.7919, 0.6426], ["Ti", 0.5975, 0.319, 0.5923], ["O", 0.9544, 0.3561, 0.5442], ["O", 0.4537, 0.3425, 0.5577], ["O", 0.8663, 0.384, 0.4614], ["O", 0.5454, 0.4865, 0.8564], ["O", 0.4483, 0.652, 0.9044], ["O", 0.548, 0.2375, 0.9484], ["O", 0.0444, 0.6796, 0.7329], ["O", 0.8736, 0.3638, 0.9683], ["O", 0.609, 0.1612, 0.5803], ["Ti", 0.9259, 0.0846, 0.8269], ["O", 0.671, 0.9193, 0.5855], ["Ti", 0.6609, 0.1048, 0.7825], ["O", 0.8226, 0.0414, 0.7876], ["O", 0.8709, 0.1275, 0.5853], ["O", 0.6562, 0.3153, 0.5054]]}, "structure_after_r2scan": {"lattice_angstrom": [[11.355, 0.0, 0.0], [0.0, 11.355, 0.0], [0.0, 0.0, 32.249]], "sites_fractional": [["Ga", 0.9851, 0.9997, 0.4393], ["In", 0.2234, 0.2416, 0.4503], ["Ga", 0.9688, 0.4821, 0.4425], ["In", 0.2813, 0.792, 0.4429], ["Ga", 0.4923, 0.0096, 0.4446], ["In", 0.7365, 0.2313, 0.448], ["Ga", 0.5467, 0.539, 0.4413], ["In", 0.7681, 0.7598, 0.444], ["P", 0.1104, 0.3755, 0.4004], ["P", 0.3752, 0.1339, 0.401], ["P", 0.1177, 0.8781, 0.3982], ["P", 0.3952, 0.6368, 0.4013], ["P", 0.6131, 0.3714, 0.4014], ["P", 0.8747, 0.1269, 0.3961], ["P", 0.6116, 0.8745, 0.4015], ["P", 0.8896, 0.6289, 0.3965], ["Ga", 0.9986, 0.2493, 0.3537], ["In", 0.2521, 0.0043, 0.3533], ["Ga", 0.0051, 0.751, 0.3528], ["In", 0.2522, 0.5023, 0.3563], ["Ga", 0.4959, 0.252, 0.355], ["In", 0.7448, 0.996, 0.3534], ["Ga", 0.5043, 0.7536, 0.3532], ["In", 0.7491, 0.4978, 0.3545], ["P", 0.1144, 0.125, 0.3081], ["P", 0.3856, 0.375, 0.3081], ["P", 0.1144, 0.625, 0.3081], ["P", 0.3856, 0.875, 0.3081], ["P", 0.6144, 0.125, 0.3081], ["P", 0.8856, 0.375, 0.3081], ["P", 0.6144, 0.625, 0.3081], ["P", 0.8856, 0.875, 0.3081], ["Ga", 0.0, 0.0, 0.2641], ["In", 0.25, 0.25, 0.2641], ["Ga", 0.0, 0.5, 0.2641], ["In", 0.25, 0.75, 0.2641], ["Ga", 0.5, 0.0, 0.2641], ["In", 0.75, 0.25, 0.2641], ["Ga", 0.5, 0.5, 0.2641], ["In", 0.75, 0.75, 0.2641], ["P", 0.1144, 0.375, 0.2201], ["P", 0.3856, 0.125, 0.2201], ["P", 0.1144, 0.875, 0.2201], ["P", 0.3856, 0.625, 0.2201], ["P", 0.6144, 0.375, 0.2201], ["P", 0.8856, 0.125, 0.2201], ["P", 0.6144, 0.875, 0.2201], ["P", 0.8856, 0.625, 0.2201], ["Ga", 0.0, 0.25, 0.176], ["In", 0.25, 0.0, 0.176], ["Ga", 0.0, 0.75, 0.176], ["In", 0.25, 0.5, 0.176], ["Ga", 0.5, 0.25, 0.176], ["In", 0.75, 0.0, 0.176], ["Ga", 0.5, 0.75, 0.176], ["In", 0.75, 0.5, 0.176], ["P", 0.1144, 0.125, 0.132], ["P", 0.3856, 0.375, 0.132], ["P", 0.1144, 0.625, 0.132], ["P", 0.3856, 0.875, 0.132], ["P", 0.6144, 0.125, 0.132], ["P", 0.8856, 0.375, 0.132], ["P", 0.6144, 0.625, 0.132], ["P", 0.8856, 0.875, 0.132], ["Ga", 0.0013, 0.004, 0.0888], ["In", 0.2516, 0.2457, 0.0849], ["Ga", 0.9956, 0.5016, 0.0867], ["In", 0.2557, 0.7426, 0.0875], ["Ga", 0.5026, 0.9998, 0.0874], ["In", 0.7503, 0.2472, 0.086], ["Ga", 0.5012, 0.4971, 0.0865], ["In", 0.7513, 0.7451, 0.0865], ["P", 0.108, 0.3756, 0.0429], ["P", 0.3872, 0.1118, 0.0397], ["P", 0.1192, 0.8777, 0.0475], ["P", 0.3847, 0.6139, 0.0398], ["P", 0.6128, 0.3717, 0.0398], ["P", 0.8893, 0.1211, 0.0415], ["P", 0.6193, 0.8779, 0.0424], ["P", 0.8747, 0.614, 0.0382], ["Ga", 0.9893, 0.2606, 0.9971], ["In", 0.2673, 0.9601, 0.9969], ["Ga", 0.9991, 0.7563, 0.0068], ["In", 0.2507, 0.478, 0.9952], ["Ga", 0.4826, 0.2591, 0.9972], ["In", 0.783, 0.965, 0.9983], ["Ga", 0.497, 0.7546, 0.0017], ["In", 0.7532, 0.4692, 0.988], ["O", 0.3933, 0.3738, 0.8978], ["O", 0.0639, 0.1978, 0.95], ["O", 0.2392, 0.5272, 0.5186], ["O", 0.2179, 0.6955, 0.8901], ["O", 0.0405, 0.1689, 0.5584], ["O", 0.2191, 0.7713, 0.5028], ["O", 0.2529, 0.2316, 0.645], ["Nd", 0.3829, 0.6453, 0.5434], ["O", 0.3042, 0.6041, 0.61], ["Ti", 0.2114, 0.0326, 0.7615], ["O", 0.9886, 0.2846, 0.8144], ["Ti", 0.3258, 0.1038, 0.6715], ["Nd", 0.7766, 0.4908, 0.522], ["O", 0.833, 0.0538, 0.6762], ["O", 0.3321, 0.3899, 0.7191], ["O", 0.3597, 0.2712, 0.4956], ["Nd", 0.9376, 0.8228, 0.7827], ["O", 0.9917, 0.5592, 0.4946], ["O", 0.6234, 0.2716, 0.8627], ["Ti", 0.3993, 0.2696, 0.7507], ["O", 0.3373, 0.8313, 0.5737], ["Ti", 0.1035, 0.4807, 0.5362], ["Ti", 0.9846, 0.2307, 0.5061], ["O", 0.4979, 0.5964, 0.6588], ["O", 0.6513, 0.4526, 0.9345], ["O", 0.5131, 0.166, 0.7872], ["Ti", 0.1329, 0.7937, 0.7075], ["O", 0.5601, 0.3535, 0.6472], ["Nd", 0.979, 0.3368, 0.8996], ["Ti", 0.8542, 0.5925, 0.8617], ["O", 0.6814, 0.6021, 0.4651], ["O", 0.6441, 0.0216, 0.7351], ["O", 0.1957, 0.4319, 0.8083], ["O", 0.1651, 0.4796, 0.6685], ["O", 0.5984, 0.8466, 0.6771], ["O", 0.4765, 0.5097, 0.4938], ["Nd", 0.5835, 0.6637, 0.8108], ["Ti", 0.4587, 0.0279, 0.821], ["Nd", 0.208, 0.5351, 0.7451], ["Ti", 0.7671, 0.7906, 0.581], ["Nd", 0.6361, 0.0856, 0.9008], ["O", 0.9255, 0.8646, 0.9728], ["O", 0.8383, 0.4389, 0.8547], ["O", 0.7954, 0.7053, 0.5341], ["O", 0.7244, 0.2703, 0.7824], ["Nd", 0.6429, 0.034, 0.6471], ["O", 0.7175, 0.6875, 0.8694], ["Ti", 0.3405, 0.805, 0.7765], ["Ti", 0.076, 0.3302, 0.6835], ["O", 0.9759, 0.9426, 0.8481], ["Nd", 0.3268, 0.5298, 0.8608], ["O", 0.3381, 0.3217, 0.9814], ["O", 0.9114, 0.8684, 0.5785], ["O", 0.294, 0.7534, 0.7187], ["O", 0.3833, 0.92, 0.477], ["O", 0.9059, 0.8785, 0.4691], ["Ti", 0.6297, 0.8589, 0.7317], ["Ti", 0.5553, 0.3737, 0.9004], ["Nd", 0.2453, 0.2409, 0.5631], ["O", 0.3423, 0.654, 0.7968], ["O", 0.1821, 0.4772, 0.9295], ["O", 0.6838, 0.5012, 0.7886], ["O", 0.7629, 0.331, 0.5953], ["Ti", 0.9958, 0.0105, 0.5822], ["O", 0.6126, 0.0892, 0.4706], ["Ti", 0.6101, 0.6067, 0.6186], ["O", 0.8405, 0.1626, 0.5011], ["Ti", 0.6021, 0.7323, 0.9105], ["O", 0.0068, 0.9089, 0.7182], ["O", 0.6144, 0.4985, 0.5759], ["O", 0.1376, 0.7264, 0.656], ["Ti", 0.277, 0.9217, 0.5335], ["O", 0.1134, 0.6782, 0.9757], ["Nd", 0.3525, 0.8631, 0.8995], ["O", 0.0667, 0.1257, 0.4688], ["O", 0.1009, 0.0953, 0.8001], ["Ti", 0.4727, 0.3618, 0.5165], ["Ti", 0.1485, 0.2755, 0.8139], ["Nd", 0.0113, 0.7653, 0.5216], ["O", 0.1808, 0.8724, 0.7754], ["O", 0.3198, 0.0651, 0.5463], ["O", 0.2212, 0.0138, 0.704], ["O", 0.755, 0.6833, 0.6228], ["O", 0.536, 0.7187, 0.5903], ["O", 0.6225, 0.0178, 0.8278], ["Ti", 0.1487, 0.583, 0.6205], ["Ti", 0.6038, 0.3708, 0.8113], ["O", 0.0502, 0.1813, 0.7052], ["Ti", 0.9066, 0.2683, 0.5925], ["O", 0.3627, 0.9959, 0.7716], ["O", 0.1095, 0.9423, 0.5464], ["O", 0.5671, 0.8869, 0.909], ["O", 0.9719, 0.3203, 0.642], ["Nd", 0.2913, 0.2083, 0.9229], ["O", 0.1596, 0.4259, 0.5887], ["O", 0.0612, 0.6212, 0.574], ["O", 0.4677, 0.3869, 0.7838], ["O", 0.4115, 0.8663, 0.8286], ["O", 0.4328, 0.1776, 0.7043], ["O", 0.9691, 0.5849, 0.9019], ["O", 0.5043, 0.7939, 0.7582], ["O", 0.0325, 0.4099, 0.7306], ["O", 0.7422, 0.7841, 0.7628], ["O", 0.4087, 0.0728, 0.8716], ["Nd", 0.682, 0.0885, 0.5382], ["O", 0.7893, 0.0391, 0.9404], ["O", 0.6043, 0.6902, 0.9644], ["O", 0.2187, 0.0002, 0.9347], ["O", 0.9152, 0.6299, 0.8123], ["O", 0.1274, 0.3268, 0.5048], ["O", 0.3834, 0.8351, 0.9718], ["O", 0.2659, 0.2088, 0.7739], ["O", 0.9102, 0.1536, 0.8775], ["Nd", 0.3695, 0.424, 0.6487], ["O", 0.0543, 0.0162, 0.6333], ["Ti", 0.9833, 0.0437, 0.6847], ["Nd", 0.991, 0.0104, 0.9233], ["Nd", 0.8761, 0.4232, 0.781], ["Ti", 0.1159, 0.6212, 0.9243], ["O", 0.4177, 0.9994, 0.646], ["O", 0.1665, 0.2616, 0.869], ["Nd", 0.4032, 0.7849, 0.6437], ["Ti", 0.5989, 0.3261, 0.5964], ["O", 0.939, 0.3674, 0.5473], ["O", 0.4265, 0.3571, 0.5725], ["O", 0.8682, 0.3702, 0.4666], ["O", 0.5442, 0.4817, 0.8523], ["O", 0.4707, 0.6816, 0.8845], ["O", 0.5279, 0.2184, 0.9424], ["O", 0.0628, 0.6882, 0.7395], ["O", 0.8912, 0.3604, 0.966], ["O", 0.5868, 0.164, 0.5944], ["Ti", 0.9511, 0.0898, 0.8268], ["O", 0.6769, 0.9256, 0.5849], ["Ti", 0.6767, 0.1113, 0.7818], ["O", 0.8363, 0.0503, 0.7901], ["O", 0.8531, 0.1097, 0.589], ["O", 0.6252, 0.3091, 0.5189]]}, "definitions": "The barrier for holes is the channel's valence edge less the insulator's, and that for electrons is the insulator's conduction edge less the channel's. By our own rule, the glass's valence edge passes over one filled level for every 20 anions, which in oxides usually puts it 0.2 to 0.7 eV under the highest, and with nitrogen can put it further. Its conduction edge passes over up to as many empty levels that are spread over fewer than ten atoms.", "run_times": ["r²SCAN and HSE06 on the channel's crystal in our DFT code (8 atoms): 85 s on 16 vCPUs (Intel Xeon).", "melt, quench and vibrations of the glass with PET-MAD, 6 runs (98 atoms): 1,600 to 2,170 s each on 4 vCPUs (AMD EPYC).", "r²SCAN relaxation of the glass in our DFT code, 6 runs (98 atoms): 562 to 1,121 s each on 16 vCPUs (Intel Xeon).", "levels of the glass in our DFT code, once with HSE06 and twice with dielectric-dependent PBE0, 6 runs (98 atoms): 408 to 662 s each on 16 vCPUs (Intel Xeon).", "melt and quench of the insulator on the channel with PET-MAD, 10 runs (226 atoms): 522 to 1,366 s each on 16 vCPUs (AMD EPYC, Intel Xeon).", "r²SCAN relaxation of the stack in our DFT code, 10 runs (226 atoms): 330 to 969 s each on 16 vCPUs (AMD EPYC, Intel Xeon)."]}